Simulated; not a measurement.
{"formula": "KGdP4O12", "space_group": "P2_1/c", "property": "Mössbauer parameters", "of": {"nucleus": "155Gd"}, "method": {"name": "r²SCAN", "program": "dft", "known_error": "In our tests its isomer shifts missed 17 measured ones by 0.02 mm/s on average, of a range of 0.7."}, "notes": ["The parameters are for atoms at rest. Velocities are for the γ ray of 86.5 keV. The coupling is eQVzz, for the ground level's tabulated quadrupole moment Q of +1270 mb (Stone, IAEA, INDC(NDS)-0833, 2021).", "The isomer shift is against a source in SmPd₃, from the density at the nucleus by a straight line that is fitted to the measured shifts of 17 sites. Thirteen of those sites are in closely related silicides, and none is in an oxide. In our tests on three metals, Vzz was 0.4 to 1.6 times the measured one.", "Spin–orbit coupling is left out, which can move the gradients at and beside Gd. In our tests it moved some heavy elements' by next to nothing, and Bi's in Bi₂Se₃ by over half.", "The gradients are those of the magnetic state, whose order, uneven filling of the orbitals or slight distortion can give a site a gradient or an asymmetry that the structure's symmetry forbids.", "Where the asymmetry is near 1, the signs and Vzz's axis say little.", "The remaining notes are on the crystal's structure and ground state.", "The gap in r²SCAN is typically 20 to 30% too narrow, by our tests.", "r²SCAN can choose the wrong magnetic order, or give one to a crystal that really has none."], "caution": "The crystal's structure or ground state is in some doubt; see the notes after the results.", "structure": {"cell": {"a": 10.387, "b": 8.987, "c": 12.766, "beta": 125.55}, "sites": [["K", "4e", 0.2527, 0.0719, 0.0439], ["Gd", "4e", 0.315, 0.7281, 0.8149], ["P", "4e", 0.0186, 0.0223, 0.2689], ["P", "4e", 0.1968, 0.6052, 0.0195], ["P", "4e", 0.3191, 0.1698, 0.3587], ["P", "4e", 0.3865, 0.0956, 0.7401], ["O", "4e", 0.0346, 0.5469, 0.8922], ["O", "4e", 0.0622, 0.5893, 0.7078], ["O", "4e", 0.1417, 0.59, 0.314], ["O", "4e", 0.1482, 0.1532, 0.3319], ["O", "4e", 0.1609, 0.7064, 0.0918], ["O", "4e", 0.2631, 0.0514, 0.5929], ["O", "4e", 0.274, 0.2083, 0.7503], ["O", "4e", 0.3002, 0.6585, 0.9823], ["O", "4e", 0.3635, 0.0308, 0.3235], ["O", "4e", 0.4234, 0.2381, 0.4886], ["O", "4e", 0.4267, 0.5361, 0.3248], ["O", "4e", 0.4814, 0.6821, 0.7441]], "relaxed_in": "r²SCAN", "starting_structure": "a measured one from the Crystallography Open Database"}, "values": {"sites": {"Gd": {"isomer_shift_mm_per_s": 0.61, "quadrupole_coupling_mm_per_s": -4.38, "Vzz_1e21_V_per_m2": -9.95, "asymmetry": 0.97, "Vzz_axis": "at 25° to its shortest bond (to O)"}}}, "ground_state": {"method": "r²SCAN", "program": "dft", "energy_above_hull_meV_per_atom": 0, "magnetic_order": "ferromagnetic", "kind_of_order_is_decided_in_this_method": false}, "notes_on_the_results": {"notes": ["No hyperfine field is given, since in our tests at Eu and Gd its contact part was 3 to 8 times the whole measured field.", "The remaining notes are on the crystal's structure and ground state.", "The magnetic order is undecided, since the lowest states are too close to rank with confidence."]}, "run_times": {"this_property": ["r²SCAN single point with electric field gradients (72 atoms, 48 k-points, spin-polarised): 5.7 min on 16 vCPUs (Intel Xeon)."]}}